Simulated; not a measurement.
{"title": "On fluorinated monoclinic HfO₂(-111), with 18.3 F per nm², SiCl(CH₃)₃ hands one Cl to one Hf atom, and leaves with one of the surface's halogen atoms", "sort": "barrier of a ligand exchange", "process": "A model of a step in thermal atomic layer etching. Materials and reagents are varied systematically, so this pair needn't be a known or workable etch.", "equation": "F* + SiCl(CH₃)₃ → Cl* + SiF(CH₃)₃", "notation": "A star marks what is bound to the surface. Each gas is the one written molecule, though some would condense or form dimers, as those of Al and Ga do strongly.", "surface": "fluorinated monoclinic HfO₂(-111), with 18.3 F per nm². The reacting atom is one of the top Hf atoms, chosen for its bonds to F. It starts with 5 F and 3 O as neighbours, of which 1 F is terminal. Only paths that hand the ligand to that atom were searched.", "series": [{"series": "On fluorides and fluorinated surfaces, SiCl(CH₃)₃ hands one Cl to a metal atom, and leaves with one of the surface's halogen atoms", "what_changes": "the surface", "here": "fluorinated monoclinic HfO₂(-111), with 18.3 F per nm²"}, {"series": "On fluorinated monoclinic HfO₂(-111), with 18.3 F per nm², a reagent hands one Cl to one Hf atom, and leaves with one of the surface's halogen atoms", "what_changes": "the reagent", "here": "SiCl(CH₃)₃"}, {"series": "On fluorinated monoclinic HfO₂(-111), with 18.3 F per nm², a compound of Si hands one Cl to one Hf atom, and leaves with one of the surface's halogen atoms", "what_changes": "the ligands that stay", "here": "SiCl(CH₃)₃"}, {"series": "On fluorinated monoclinic HfO₂(-111), with 18.3 F per nm², Si(CH₃)₃L hands one L to one Hf atom, and leaves with one of the surface's halogen atoms", "what_changes": "the ligand L", "here": "Cl"}], "method": {"slab": "The slab was cut from the bulk crystal, with 3 trilayers, of which the lowest is held. Some of the top layer's O were each exchanged for two F, at places that were sought with the learned potential PET-MAD and ranked in r²SCAN+rVV10. That layer is an oxyfluoride, with about a quarter of the F below the surface. Its back has the same ending, which is held too. For this record DFT relaxed all but the 48 held atoms of the slab's 132 (Hf₃₆O₄₈F₄₈), in a periodic cell of 11.87 by 12.09 Å at 114° (1.31 nm²) that is 27.5 Å high.", "dft": "Plane-wave PAW DFT, with a cutoff of 570 eV (around which the plane waves fade out), the Γ point alone, Gaussian smearing of 0.02 eV and a dipole correction. Each gas is one molecule in a box, at the same cutoff. Structures were converged on r²SCAN+rVV10's own forces, to 0.03 eV/Å unless a doubt says otherwise, by our optimiser, in which a learned potential only chooses the next point. Each energy is then a single point with a search for lower electronic states, magnetic ones included. The values in HSE06-D3(BJ), rev-vdW-DF2, RPBE and ωB97M-V are such single points on r²SCAN+rVV10's structures, and not those methods' own minima or saddles. RPBE has no dispersion term, so can put a state that dispersion binds, as it does a large adsorbed molecule, far too high.", "search": "Paths were searched with the potential PET-MAD (PET-MAD-S 1.6, learned from r²SCAN without spin), with D3(BJ) added. From 15 choices of reacting atoms it relaxed 199 poses with the bonds half made, tried to climb from 32 of them to saddles, and drove the bonds from 20 other starts, and found 27 paths, repeats included. The choices were of these sorts: Si goes to a terminal F of the same Hf atom; Si goes to a terminal F that isn't bonded to that Hf atom; Si goes to a bridging F of the same Hf atom; Si goes to a bridging F that isn't bonded to that Hf atom. 3 of the lowest paths were then tried in the DFT run that gave the path that was first chosen. Each saddle has a negative curvature in DFT, and was followed down on both sides. A lower path, or another reaction altogether, may exist. Any barrier between the gas and the path's start wasn't searched for in DFT. Where a path's products lie above its saddle, it was ranked mostly by their energy in the potential. The potential also searched for deeper bound states, from about 30 starts in which the ligand had already passed. In r²SCAN+rVV10, none had a rise to the products over 0.1 eV above the path's largest.", "zero_point_terms": "They are harmonic, from the vibrations of 16 atoms at and around the reacting bonds, with all the others held.", "warnings": "The optimiser's points go through the program's interface for dynamics, which can warn of a trajectory's energy whenever the search jumps to an unrelated structure. A real change of electronic state at a given structure shows against its single point, and is then listed as a doubt."}, "known_errors": ["This sort missed our check against the temperatures at which chlorosilanes begin to exchange Cl for F on fluoride powders, which tests only an order. Over 14 cases, the path's highest point over the free reagent in r²SCAN+rVV10 put 16 of 22 like pairs (73%) in the measured order, where the mark was 75% and chance gives 50%. No other reagent or sort of surface was tested. Si(CH₃)₄, which doesn't react, lay above SiCl₄ on 5 of the 5 fluorides that have both values, where the mark was 5 of 6. No single step's measured barrier was found.", "A search with twice the effort and another seed led DFT to a highest saddle or a product over 0.1 eV lower in 8 of 28 repeated cases (by up to 1.19 eV), and to another sort of outcome in 3. On bare oxides alone, it found a lower one in 4 of 7. A finer k-mesh changed 14 cases' energies by 0.003 eV on average (0.4% of their mean size), and by at most 0.01.", "Molecules and crystals passed our check of the changes between like cases, against measured or tabulated enthalpies, which include the vibrations that these energies lack. r²SCAN+rVV10's mean errors, with their shares of the enthalpies' mean size, were 0.17 eV (5%) for 19 sublimations of halides, 0.10 eV (9%) for 13 gaseous dimers and adducts, 0.31 eV (33%) for 9 gas reactions that each exchange two to four F for Cl (half of it from InF₃ alone) and 0.33 eV (35%) for 4 reactions that form gaseous acetylacetonates. In the first two groups its values mostly lie above the enthalpies. On r²SCAN+rVV10's structures the four shares were 4, 8, 50 and 52% in HSE06-D3(BJ); 11, 10, 39 and 46% in rev-vdW-DF2; 43, 42, 41 and 53% in RPBE; 4, 5, 35 and 24% in ωB97M-V.", "Energies are electronic ones, extrapolated to no smearing, with no zero-point, thermal or entropy terms and no spin–orbit coupling. They hold for this slab and coverage, and the slab's size wasn't varied for this case."], "doubts": ["Some of these results are doubtful; see the notes after them."], "reacting_bonds": {"site_and_mechanism": "Si goes to a terminal F of the same Hf atom", "bonds_to_form": ["Cl134–Hf112", "Si133–F131"], "bonds_to_break": ["Si133–Cl134"], "bonds_free_to_break_or_stay": ["F131–Hf112"]}, "outcome": "One saddle was found on the path. The step's largest rise is from the adsorbed complex to the products apart. ", "values": [{"quantity": "barrier", "definition": "The energy of the saddle less that of the adsorbed complex. The path itself starts 0.11 eV above the latter, and no barrier between those two was calculated.", "eV": {"r²SCAN+rVV10": 1.11, "HSE06-D3(BJ)": 1.18, "rev-vdW-DF2": 1.07, "RPBE": 1.36, "ωB97M-V": 1.08}, "agreement": "The slab's 4 methods with dispersion span 0.11 eV, or 10% of r²SCAN+rVV10's value.", "zero_point_term_to_add_eV": {"r²SCAN+rVV10": 0.01}}, {"quantity": "saddle's energy from the gas", "definition": "The energy of the saddle less that of the reactants apart. It's negative where the saddle lies below the gas's level.", "eV": {"r²SCAN+rVV10": 0.49, "HSE06-D3(BJ)": 0.44, "rev-vdW-DF2": 0.6, "RPBE": 1.71, "ωB97M-V": 0.43}, "agreement": "The slab's 4 methods with dispersion agree on the sign, and span 0.17 eV, or 35% of r²SCAN+rVV10's value. RPBE, without dispersion, has the same sign as r²SCAN+rVV10.", "zero_point_term_to_add_eV": {"r²SCAN+rVV10": 0.04}}, {"quantity": "reverse barrier", "definition": "The energy of the saddle less that of the path's end.", "eV": {"r²SCAN+rVV10": 1.08, "HSE06-D3(BJ)": 1.1, "rev-vdW-DF2": 0.94, "RPBE": 0.71, "ωB97M-V": 1.12}, "agreement": "The slab's 4 methods with dispersion span 0.18 eV, or 17% of r²SCAN+rVV10's value.", "zero_point_term_to_add_eV": {"r²SCAN+rVV10": -0.01}}, {"quantity": "largest rise", "definition": "Each method's own largest rise from one state to a later one, between the reactants and the products, among the states that it calculated. In r²SCAN+rVV10 it's from the adsorbed complex to the products apart.", "eV": {"r²SCAN+rVV10": 1.51, "HSE06-D3(BJ)": 1.53, "rev-vdW-DF2": 1.38, "RPBE": 1.71, "ωB97M-V": 1.53}, "agreement": "The slab's 4 methods with dispersion span 0.15 eV, or 10% of r²SCAN+rVV10's value.", "zero_point_term_to_add_eV": {"r²SCAN+rVV10": -0.03}}, {"quantity": "adsorption energy", "definition": "The energy of the adsorbed complex less that of the reactants apart. It's negative where the gas binds, before it reacts. Only places near the reacting sites were searched.", "eV": {"r²SCAN+rVV10": -0.61, "HSE06-D3(BJ)": -0.74, "rev-vdW-DF2": -0.48, "RPBE": 0.35, "ωB97M-V": -0.65}, "agreement": "The slab's 4 methods with dispersion agree on the sign, and span 0.26 eV, or 43% of r²SCAN+rVV10's value. RPBE, without dispersion, has the opposite sign to r²SCAN+rVV10.", "zero_point_term_to_add_eV": {"r²SCAN+rVV10": 0.03}}, {"quantity": "reaction energy", "definition": "The energy of the products apart less that of the reactants apart. It's negative where the step releases energy. The surface after was relaxed from this path's end, and may not be in its lowest form.", "eV": {"r²SCAN+rVV10": 0.89, "HSE06-D3(BJ)": 0.79, "rev-vdW-DF2": 0.9, "RPBE": 1.24, "ωB97M-V": 0.84}, "agreement": "The slab's 4 methods with dispersion agree on the sign, and span 0.11 eV, or 12% of r²SCAN+rVV10's value. RPBE, without dispersion, has the same sign as r²SCAN+rVV10.", "zero_point_term_to_add_eV": {"r²SCAN+rVV10": 0.0}}, {"quantity": "reaction energy before anything leaves", "definition": "The energy of the path's end less that of the reactants apart.", "eV": {"r²SCAN+rVV10": -0.58, "HSE06-D3(BJ)": -0.66, "rev-vdW-DF2": -0.34, "RPBE": 1.0, "ωB97M-V": -0.69}, "agreement": "The slab's 4 methods with dispersion agree on the sign, and span 0.35 eV, or 60% of r²SCAN+rVV10's value. RPBE, without dispersion, has the opposite sign to r²SCAN+rVV10.", "zero_point_term_to_add_eV": {"r²SCAN+rVV10": 0.06}}, {"quantity": "desorption energy of what leaves", "definition": "The energy of the products apart less that of the path's end. It includes the surface's relaxation afterwards, and no barrier to it was searched for.", "eV": {"r²SCAN+rVV10": 1.47, "HSE06-D3(BJ)": 1.46, "rev-vdW-DF2": 1.24, "RPBE": 0.24, "ωB97M-V": 1.53}, "agreement": "The slab's 4 methods with dispersion agree on the sign, and span 0.29 eV, or 20% of r²SCAN+rVV10's value. RPBE, without dispersion, has the same sign as r²SCAN+rVV10.", "zero_point_term_to_add_eV": {"r²SCAN+rVV10": -0.05}}, {"quantity": "reaction energy once the surface has settled", "definition": "The same equation's energy, with the surface after in the lowest form that a separate search found for the ligand on that atom. It was relaxed by DFT, at a cutoff of 570 eV throughout, and no path to it was calculated. This record's doubts don't cover that form.", "eV": {"r²SCAN+rVV10": 0.03, "rev-vdW-DF2": 0.05, "RPBE": 0.22, "HSE06-D3(BJ)": -0.02, "ωB97M-V": 0.0}, "agreement": "The slab's 4 methods with dispersion lie on both sides of zero, and span 0.07 eV."}], "rate_constants": {"about": "log₁₀ of rates in s⁻¹ over one saddle at one site, by harmonic transition-state theory. Each takes its method's energies, and r²SCAN+rVV10's quantum vibrations of the atoms that the zero-point terms cover, with those under 50 cm⁻¹ raised to that. The spread is that of the methods with dispersion. It isn't the whole error, since tunnelling, other paths, anharmonic motion and the other atoms' entropy are left out. None is given where a barrier is too low for the theory, or from a molecule that the method binds by under 3kT. They haven't been checked against measurements, and aren't rates of growth or etching.", "tables": [{"of": "From the gas over the saddle. It's for a free site and an ideal gas at 1 Torr, and holds while adsorbed molecules mostly desorb again. None is given where they would mostly fill the site. The products lie above this saddle, so the whole step can be far slower.", "rates": [{"celsius": 150, "log10_per_second": {"r²SCAN+rVV10": -6.9, "HSE06-D3(BJ)": -6.3, "rev-vdW-DF2": -8.1, "RPBE": -21.4, "ωB97M-V": -6.2}, "spread_in_decades": 1.9}, {"celsius": 250, "log10_per_second": {"r²SCAN+rVV10": -5.6, "HSE06-D3(BJ)": -5.1, "rev-vdW-DF2": -6.6, "RPBE": -17.3, "ωB97M-V": -5.0}, "spread_in_decades": 1.6}, {"celsius": 350, "log10_per_second": {"r²SCAN+rVV10": -4.7, "HSE06-D3(BJ)": -4.2, "rev-vdW-DF2": -5.5, "RPBE": -14.5, "ωB97M-V": -4.2}, "spread_in_decades": 1.3}]}, {"of": "From the adsorbed complex over the saddle. The molecule can desorb instead, so this doesn't rank gases by how readily they react. The products lie above this saddle, so the whole step can be far slower.", "rates": [{"celsius": 150, "log10_per_second": {"r²SCAN+rVV10": -1.8, "HSE06-D3(BJ)": -2.6, "rev-vdW-DF2": -1.4, "RPBE": null, "ωB97M-V": -1.4}, "spread_in_decades": 1.2}, {"celsius": 250, "log10_per_second": {"r²SCAN+rVV10": 0.7, "HSE06-D3(BJ)": 0.0, "rev-vdW-DF2": 1.1, "RPBE": null, "ωB97M-V": 1.0}, "spread_in_decades": 1.1}, {"celsius": 350, "log10_per_second": {"r²SCAN+rVV10": 2.4, "HSE06-D3(BJ)": 1.9, "rev-vdW-DF2": 2.7, "RPBE": null, "ωB97M-V": 2.7}, "spread_in_decades": 0.8}]}, {"of": "Backwards from the path's end over the saddle. The molecule can desorb instead, so this doesn't rank gases by how readily they react.", "rates": [{"celsius": 150, "log10_per_second": {"r²SCAN+rVV10": -0.1, "HSE06-D3(BJ)": -0.4, "rev-vdW-DF2": 1.5, "RPBE": 4.2, "ωB97M-V": -0.7}, "spread_in_decades": 2.2}, {"celsius": 250, "log10_per_second": {"r²SCAN+rVV10": 2.3, "HSE06-D3(BJ)": 2.0, "rev-vdW-DF2": 3.6, "RPBE": 5.8, "ωB97M-V": 1.9}, "spread_in_decades": 1.7}, {"celsius": 350, "log10_per_second": {"r²SCAN+rVV10": 4.0, "HSE06-D3(BJ)": 3.7, "rev-vdW-DF2": 5.1, "RPBE": 6.9, "ωB97M-V": 3.6}, "spread_in_decades": 1.5}]}]}, "states": {"about": "All of these are r²SCAN+rVV10's, unless a key names another method. An atom's number is its place in the cell, and a bonded neighbour is any atom within about 1.3 times the sum of the covalent radii, which at a saddle can be a mere contact. Energies count from the surface before the step, with any arriving gas far away. An imaginary wavenumber is from DFT's curvature along a direction that the optimiser's model gave, so its size is a lower limit. A slab's gap and edges are those of the whole thin slab at its k-points, surface states and underside included, so they aren't the material's own. Where a molecule has no bound empty level, its LUMO is a state of its box. The dipole is the whole cell's, and is positive where its positive end is on top.", "in_order": [{"state": "the surface before the step", "is": "a minimum", "lengths_Å": {"F131–Hf112": 1.89}, "bonded_neighbours_Å": {"Hf112": "F131 1.89, F102 2.18, F119 2.21, F122 2.32, F116 2.42, O109 2.02, O89 2.15, O86 2.17", "F131": "Hf112 1.89"}, "bader_charges_e": {"Hf112": 2.82, "F131": -0.67}, "gap_eV": {"r²SCAN+rVV10": 5.26, "HSE06-D3(BJ)": 6.45}, "band_edges_from_the_vacuum_eV": {"r²SCAN+rVV10": {"highest_filled": -9.73, "lowest_empty": -4.48}, "HSE06-D3(BJ)": {"highest_filled": -10.62, "lowest_empty": -4.17}}, "dipole_e_Å": 0.02}, {"state": "the arriving gas", "is": "a molecule of SiC₃H₉Cl", "lengths_Å": {"Si133–Cl134": 2.08}, "bonded_neighbours_Å": {"Si133": "C139 1.86, C135 1.86, C143 1.86, Cl134 2.08", "Cl134": "Si133 2.08"}, "bader_charges_e": {"Si133": 2.96, "Cl134": -0.81}, "homo_lumo_gap_eV": {"r²SCAN+rVV10": 7.08, "HSE06-D3(BJ)": 7.34}}, {"state": "the adsorbed complex", "is": "a minimum off the path, the lowest that was found with the gas whole, which may lie at another site", "energy_eV": -0.61, "lengths_Å": {"Si133–Cl134": 2.14, "Cl134–Hf104": 3.15, "Cl134–F125": 2.77}, "bonded_neighbours_Å": {"Hf104": "O109 1.95, O83 2.00, O91 2.25, F125 2.03, F117 2.05, F94 2.13, F101 2.37, Cl134 3.15", "F125": "Hf104 2.03, Hf106 2.19", "Si133": "C139 1.85, C135 1.85, C143 1.86, Cl134 2.14", "Cl134": "Si133 2.14, Hf104 3.15"}, "bader_charges_e": {"Hf104": 2.78, "F125": -0.73, "Si133": 2.94, "Cl134": -0.78, "sum over the atoms from the gas": 0.07}, "gap_eV": {"r²SCAN+rVV10": 3.72, "HSE06-D3(BJ)": 4.65}, "dipole_e_Å": 0.49, "other_bonds_since_the_reactants": "Hf104–Cl134 formed, and Hf107–F124 parted"}, {"state": "the path's start", "is": "a minimum", "energy_eV": -0.5, "lengths_Å": {"Cl134–Hf112": 4.05, "Si133–F131": 4.02, "Si133–Cl134": 2.11, "F131–Hf112": 1.89}}, {"state": "the saddle", "is": "a saddle", "energy_eV": 0.49, "lengths_Å": {"Cl134–Hf112": 2.62, "Si133–F131": 1.94, "Si133–Cl134": 2.59, "F131–Hf112": 2.05}, "angles_deg": {"Si133–Cl134–Hf112": 89, "F131–Hf112–Cl134": 67, "Cl134–Si133–F131": 69, "Hf112–F131–Si133": 133}, "imaginary_wavenumber_per_cm": 147, "bonded_neighbours_Å": {"Hf112": "O109 2.03, O86 2.24, O89 2.25, F131 2.05, F119 2.15, F122 2.24, F102 2.27, F116 2.48, Cl134 2.62", "F131": "Si133 1.94, Hf112 2.05", "Si133": "C143 1.85, C139 1.85, C135 1.87, F131 1.94, Cl134 2.59", "Cl134": "Si133 2.59, Hf112 2.62"}, "bader_charges_e": {"Hf112": 2.81, "F131": -0.81, "Si133": 2.93, "Cl134": -0.65}, "gap_eV": {"r²SCAN+rVV10": 3.5, "HSE06-D3(BJ)": 4.42}, "dipole_e_Å": 0.51, "other_bonds_since_the_reactants": "Hf108–F126 parted"}, {"state": "the path's end", "is": "a minimum", "energy_eV": -0.58, "lengths_Å": {"Cl134–Hf112": 2.72, "Si133–F131": 1.71, "Si133–Cl134": 3.9, "F131–Hf112": 2.18}, "bonded_neighbours_Å": {"Hf112": "O109 2.04, O86 2.12, O89 2.13, F131 2.18, F119 2.18, F122 2.20, F102 2.24, F116 2.57, Cl134 2.72", "F131": "Si133 1.71, Hf112 2.18", "Si133": "F131 1.71, C139 1.84, C143 1.84, C135 1.85", "Cl134": "Hf104 2.59, Hf112 2.72"}, "bader_charges_e": {"Hf112": 2.81, "F131": -0.86, "Si133": 3.03, "Cl134": -0.63}, "gap_eV": {"r²SCAN+rVV10": 4.59, "HSE06-D3(BJ)": 5.61}, "dipole_e_Å": 0.83, "other_bonds_since_the_reactants": "Hf104–Cl134 formed, and Hf108–F126 parted"}, {"state": "the surface after the step", "is": "a minimum", "lengths_Å": {"Cl134–Hf112": 2.6}, "bonded_neighbours_Å": {"Hf112": "O109 2.02, O86 2.06, O89 2.07, F119 2.19, F122 2.24, F102 2.24, F116 2.46, Cl134 2.60", "Cl134": "Hf112 2.60, Hf104 2.71"}, "bader_charges_e": {"Hf112": 2.77, "Cl134": -0.63}, "gap_eV": {"r²SCAN+rVV10": 4.59, "HSE06-D3(BJ)": 5.67}, "band_edges_from_the_vacuum_eV": {"r²SCAN+rVV10": {"highest_filled": -9.01, "lowest_empty": -4.42}, "HSE06-D3(BJ)": {"highest_filled": -9.74, "lowest_empty": -4.07}}, "dipole_e_Å": 0.12, "other_bonds_since_the_reactants": "Hf104–Cl134 formed, and Hf108–F126 parted"}, {"state": "the leaving gas", "is": "a molecule of SiC₃H₉F", "lengths_Å": {"Si133–F131": 1.61}, "bonded_neighbours_Å": {"F131": "Si133 1.61", "Si133": "F131 1.61, C135 1.86, C143 1.86, C139 1.86"}, "bader_charges_e": {"F131": -0.88, "Si133": 3.06}, "homo_lumo_gap_eV": {"r²SCAN+rVV10": 7.31, "HSE06-D3(BJ)": 7.63}}]}, "structures": {"about": "Positions in Å of the reacting groups and the atoms that hold them, with the vacuum along +z. The minima and saddles are r²SCAN+rVV10's. The slab is periodic in its plane, so two bonded atoms may be printed a cell apart.", "the path's start": "Hf104 -1.81 -0.39 14.60; Hf112 -1.42 3.30 15.04; F131 -1.11 3.83 16.83; Si133 -2.93 1.49 19.55; Cl134 -1.98 0.52 17.93; C135 -3.32 0.14 20.76; H136 -2.43 -0.43 21.03; H137 -3.74 0.57 21.68; H138 -4.06 -0.54 20.35; C139 -1.66 2.69 20.19; H140 -0.75 2.17 20.51; H141 -1.38 3.40 19.41; H142 -2.05 3.24 21.04; C143 -4.46 2.35 18.96; H144 -4.24 3.14 18.25; H145 -5.16 1.66 18.50; H146 -4.96 2.81 19.82", "the saddle": "Hf104 -1.86 -0.40 14.57; Hf112 -1.41 3.26 15.20; F131 -0.89 4.32 16.88; Si133 -1.21 4.05 18.77; Cl134 -1.68 1.89 17.42; C135 -1.36 2.85 20.20; H136 -0.53 2.14 20.23; H137 -1.32 3.45 21.12; H138 -2.29 2.28 20.19; C139 0.41 4.91 19.06; H140 1.24 4.25 18.80; H141 0.51 5.82 18.46; H142 0.50 5.16 20.12; C143 -2.75 5.07 18.69; H144 -2.59 6.01 18.15; H145 -3.56 4.53 18.21; H146 -3.08 5.31 19.71", "the path's end": "Hf104 -1.86 -0.31 14.70; Hf112 -1.45 3.18 15.01; F131 -1.11 4.08 16.97; Si133 -1.31 4.61 18.58; Cl134 -1.55 1.15 16.81; C135 -1.83 3.11 19.52; H136 -1.07 2.33 19.50; H137 -1.99 3.40 20.56; H138 -2.76 2.69 19.13; C139 0.36 5.24 19.06; H140 1.12 4.46 18.95; H141 0.65 6.10 18.47; H142 0.33 5.53 20.12; C143 -2.64 5.88 18.52; H144 -2.33 6.79 18.01; H145 -3.55 5.51 18.03; H146 -2.91 6.15 19.54"}, "notes_on_the_results": {"doubts": ["By the surface after the step, Hf108–F126 parted too. The equation doesn't show that, and the energies include it.", "Another proposed path, which might be lower, came to nothing in DFT. A fragment took another site first.", "This path leaves the surface 0.86 eV above its lowest form, so its reaction energy, and any rise to its products, overstate what the exchange has to cost."]}, "run_times": ["search for a molecule's low forms with the learned potential OrbMol-v2, 2 runs (14 atoms): 22 to 32 s each on 8 vCPUs (AMD EPYC).", "search for the step's paths with the learned potential PET-MAD and D3(BJ) (146 atoms): 4,146 s on 16 vCPUs (Intel Xeon).", "r²SCAN+rVV10 relaxation, with the learned potential PET-MAD choosing the steps, 16 runs (132 to 146 atoms): 49 to 415 s each on 16 vCPUs (AMD EPYC, AMD EPYC 9755, Intel Xeon, Intel Xeon 6975P-C).", "r²SCAN+rVV10 single point, with a search for lower electronic states, 22 runs (132 to 146 atoms): 105 to 822 s each on 16 vCPUs (AMD EPYC, AMD EPYC 9755, Intel Xeon, Intel Xeon 6975P-C).", "r²SCAN+rVV10 relaxation of a molecule in the DFT code, with the learned potential PET-MAD choosing the steps, 3 runs (14 atoms): 24 to 39 s each on 8 vCPUs (AMD EPYC, Intel Xeon).", "r²SCAN+rVV10 single point of a molecule in the DFT code, with a search for lower electronic states, 5 runs (14 atoms): 28 to 63 s each on 8 vCPUs (AMD EPYC, Intel Xeon).", "r²SCAN+rVV10 search for saddles and their ends in the DFT code, with the learned potential PET-MAD choosing the steps (146 atoms): 12,847 s on 16 vCPUs (Intel Xeon).", "rev-vdW-DF2 single point of a molecule in the DFT code, with a search for lower electronic states, 4 runs (14 atoms): 30 to 47 s each on 8 vCPUs (AMD EPYC, Intel Xeon).", "RPBE single point of a molecule in the DFT code, with a search for lower electronic states, 4 runs (14 atoms): 9 to 30 s each on 8 vCPUs (AMD EPYC).", "HSE06-D3(BJ) single point of a molecule in the DFT code, with a search for lower electronic states, 4 runs (14 atoms): 38 to 60 s each on 8 vCPUs (AMD EPYC).", "ωB97M-V single point of a molecule in the DFT code, with a search for lower electronic states, 2 runs (14 atoms): 116 to 158 s each on 8 vCPUs (AMD EPYC).", "rev-vdW-DF2 single point, with a search for lower electronic states, 3 runs (132 atoms): 56 to 74 s each on 16 vCPUs (AMD EPYC).", "RPBE single point, with a search for lower electronic states, 3 runs (132 atoms): 46 to 64 s each on 16 vCPUs (AMD EPYC).", "HSE06-D3(BJ) single point, with a search for lower electronic states, 2 runs (132 atoms): 24 to 28 s each on one H200.", "ωB97M-V single point, with a search for lower electronic states, 2 runs (132 atoms): 51 to 54 s each on one H200.", "rev-vdW-DF2 single points on 4 structures in the DFT code, with a search for lower electronic states (146 atoms): 478 s on 16 vCPUs (Intel Xeon 6975P-C).", "RPBE single points on 4 structures in the DFT code, with a search for lower electronic states (146 atoms): 247 s on 16 vCPUs (AMD EPYC).", "HSE06-D3(BJ) single points on 4 structures in the DFT code, with a search for lower electronic states (146 atoms): 100 s on one H100.", "ωB97M-V single points on 4 structures in the DFT code, with a search for lower electronic states (146 atoms): 261 s on one H100.", "r²SCAN+rVV10 force constants by finite differences in the DFT code, 10 runs (132 to 146 atoms): 227 to 2,859 s each on 16 vCPUs (AMD EPYC, AMD EPYC 9755, Intel Xeon, Intel Xeon 6975P-C).", "r²SCAN+rVV10 force constants by finite differences in the DFT code, 2 runs (14 atoms): 357 to 521 s each on 8 vCPUs (AMD EPYC).", "search for bound states with the learned potential PET-MAD and D3(BJ), 2 runs (146 atoms): 314 to 380 s each on 16 vCPUs (AMD EPYC, Intel Xeon).", "r²SCAN+rVV10 search for a saddle and its ends in the DFT code, with the learned potential PET-MAD choosing the steps (146 atoms): 651 s on 16 vCPUs (AMD EPYC).", "rev-vdW-DF2 single points on 3 structures in the DFT code, with a search for lower electronic states (146 atoms): 388 s on 16 vCPUs (Intel Xeon 6975P-C).", "RPBE single points on 3 structures in the DFT code, with a search for lower electronic states (146 atoms): 256 s on 16 vCPUs (Intel Xeon 6975P-C).", "HSE06-D3(BJ) single points on 3 structures in the DFT code, with a search for lower electronic states (146 atoms): 78 s on one H100.", "ωB97M-V single points on 3 structures in the DFT code, with a search for lower electronic states (146 atoms): 193 s on one H100.", "search for low forms with the learned potential PET-MAD and D3(BJ) (132 atoms): 1,632 s on 16 vCPUs (AMD EPYC).", "HSE06-D3(BJ) single point, with a search for lower electronic states (132 atoms): 23 s on one H100.", "ωB97M-V single point, with a search for lower electronic states (132 atoms): 61 s on one H100.", "r²SCAN+rVV10 relaxation of a molecule in the DFT code, with the learned potential OrbMol-v2 choosing the steps, 2 runs (14 atoms): 19 to 33 s each on 16 vCPUs (AMD EPYC).", "a run of the DFT code that needed more memory, 2 runs (14 atoms): 55 to 87 s each on 8 vCPUs (AMD EPYC).", "ωB97M-V single point of a molecule in the DFT code, with a search for lower electronic states, 2 runs (14 atoms): 18 to 19 s each on one H200."]}